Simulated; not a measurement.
{"formula": "Sc4Pd4Pt5", "space_group": "I4/m", "property": "Bader charges", "method": {"name": "r²SCAN, with Bader's analysis of the density", "program": "our DFT code", "known_error": "In our tests on over 100 crystals, our DFT code's and VASP's mean charges of an element differed by 0.01 e in the median, and by about 0.3 e at most, in perchlorates, where our DFT code's match a calculation with all the electrons."}, "notes": ["Sites are numbered by element in the order of the structure's list, and are given only where an element's atoms differ by 0.05 e or more.", "A Bader charge is not an oxidation state: in a salt it's usually smaller, and in an alloy it also counts how the atoms share the space.", "Our own script averages the atoms' charges, and gives any maximum of the density on a bond between two like atoms of a non-metal or metalloid to those atoms.", "Electrons between the atoms, as in an electride, count as an atom's unless the density has a maximum there.", "The values leave out spin–orbit coupling."], "structure": {"cell": {"a": 10.263, "c": 4.022}, "sites": [["Sc", "8h", 0.1287, 0.232, 0], ["Pd", "8h", 0.0854, 0.6133, 0], ["Pt", "2a", 0, 0, 0], ["Pt", "8h", 0.3093, 0.4421, 0]], "relaxed_in": "r²SCAN", "starting_structure": "a calculated one from the Alexandria database"}, "values": {"mean_charges_e": {"Sc": 1.67, "Pd": -0.51, "Pt": -0.93}, "charges_of_unlike_sites_e": {"Pt1": -0.7, "Pt2": -0.99}, "mean_basin_volumes_Å3": {"Sc": 9.7, "Pd": 18.0, "Pt": 20.3}}, "ground_state": {"method": "r²SCAN", "program": "our DFT code", "energy_above_hull_meV_per_atom": 50, "magnetic_order": "none"}, "run_times": {"this_property": ["Our DFT code, r²SCAN single point with Bader charges (13 atoms, 648 k-points): 13 s on 16 vCPUs (AMD EPYC)."]}}